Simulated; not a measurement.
{"title": "H₂O breaking the Si–Ge back bond of (*Ge)(*GeH)(*Si)SiH, on Si₀.₅Ge₀.₅(100)-(2×1), with one H on each dimer atom, at site 2", "sort": "cleavage of a back bond", "process": "chemical etching, by neutral molecules or atoms in a vacuum, with no ions, light or solvent", "equation": "(*Ge)(*GeH)(*Si)SiH + H₂O(g) → (*GeH)(*Si)SiH(OH) + *GeH", "notation": "A star marks an atom that is bound to the rest of the solid, a dot a dangling bond, and (g) one molecule or atom in the gas.", "surface": "Si₀.₅Ge₀.₅(100)-(2×1), with one H on each dimer atom.", "molecules": ["H₂O, water"], "series": [{"series": "A molecule breaks one of a surface atom's bonds (the proton's relay: none; the surface: Si₀.₅Ge₀.₅(100)-(2×1), with one H on each dimer atom; the site: 2; the bond: to *Ge (a back bond); the atom's end groups: H; the atom's bonds to the solid: 3)", "what_changes": "the etchant", "here": "H₂O"}, {"series": "A molecule breaks one of a surface atom's bonds (the etchant: H₂O; the proton's relay: none; the surface: Si₀.₅Ge₀.₅(100)-(2×1), with one H on each dimer atom; the site: 2; the atom's end groups: H; the atom's bonds to the solid: 3; the kind of bond: one to the solid)", "what_changes": "the bond", "here": "to *Ge (a back bond)"}, {"series": "A molecule breaks one of a surface atom's bonds (the etchant: H₂O; the proton's relay: none; the surface: Si₀.₅Ge₀.₅(100)-(2×1), with one H on each dimer atom; the site: 2; the bond: to *Ge (a back bond); the atom's bonds to the solid: 3)", "what_changes": "the atom's end groups", "here": "H"}, {"series": "A molecule breaks one of a surface atom's bonds (the etchant: H₂O; the proton's relay: none; the atom's end groups: H; the atom's bonds to the solid: 3; the kind of bond: one to the solid)", "what_changes": "the surface and its site, and where an atom has unlike bonds the one that breaks", "here": "Si₀.₅Ge₀.₅(100)-(2×1), with one H on each dimer atom; site 2; (*Ge)(*GeH)(*Si)SiH; bond to *Ge (a back bond)"}], "method": {"slab": "The slab was cut from the bulk crystal, with 7 atomic layers and an H-capped back. The lowest 2 layers and their H are held. For this record DFT relaxed all but the 32 held atoms of the slab's 80 (Ge₂₈Si₂₈H₂₄), in a periodic cell of 11.07 by 11.07 Å at 90° (1.22 nm²) that is 25 Å high. The cell's sides and the held atoms' places were set beforehand, with our DFT code, another plane-wave PAW code.", "dft": "Plane-wave PAW DFT in VASP 6.6.1, with a cutoff of 500 eV, a 2×2 mesh of k-points shifted from Γ by 0.5 and 0.5 of a step, Gaussian smearing of 0.01 eV and a dipole correction. Each gas is one molecule in a box, at the same cutoff. The PAW datasets are VASP's Ge_GW, Ge_d, H_GW, O_GW_new and Si, whose projectors are applied in real space on slabs. Of an element's two, the one with the d shell as valence is for its atoms in the bonds that the search named, those that leave, those bound to N, O or F before the step, and a gas's. Structures were converged on r²SCAN+rVV10's own forces, to 0.03 eV/Å unless a doubt says otherwise, by our optimiser, in which a learned potential only chooses the next point. Each energy is then a single point from a fresh start, with its total moment held at a whole number. Where a closed shell on a slab had orbitals that polarise easily, or a narrow gap, a start with opposed moments was tried too, and a triplet if that won, if the gap was narrow or, in r²SCAN+rVV10, if one atom had filled and empty levels close together. A molecule with a small gap was tried at other total moments. Other methods began from r²SCAN+rVV10's moments, and on a slab kept an open shell's total. The lowest state is given, and that search can miss a lower one. The values in HSE06-D3(BJ), rev-vdW-DF2 and RPBE are such single points on r²SCAN+rVV10's structures, and not those methods' own minima or saddles. RPBE has no dispersion term, so can put a state that dispersion binds, as it does a large adsorbed molecule, far too high. Short launches in RPBE start each run, seed its spins, and print the charges of r²SCAN+rVV10's orbitals, which they then hold still. Their energies and forces, of which VASP can warn, aren't used. HSE06's exact exchange is on VASP's coarser grid (PRECFOCK = Fast), which by an estimate puts about 1% of such cases off by 0.02 to 0.05 eV, or over 10% of a small value.", "search": "Paths were searched with the potential PET-MAD (PET-MAD-S 1.6, learned from r²SCAN without spin), with D3(BJ) added. From 1 choice of reacting atoms it relaxed 102 poses with the bonds half made, tried to climb from 8 of them to saddles, and drove the bonds from 10 other starts, and found 18 paths, repeats included. 2 of the lowest paths were then tried in DFT. The record gives one that runs downhill from the gas if there is one, and otherwise the lowest, preferring those without side reactions. Each saddle has a negative curvature in DFT, and was followed down on both sides. A lower path, or another reaction altogether, may exist. Any barrier between the gas and the path's start wasn't searched for in DFT. Beside those counts, a second search from 26 new starts, with another learned potential, offered DFT one further path. The lowest product was also sought by a second search, from new starts.", "clusters": "A value “on a cluster” is the slab's in HSE06-D3(BJ), plus the named method's less HSE06-D3(BJ)'s on H18Ge6OSi3, which is cut from each structure around the reacting atoms, with H on its 12 cut bonds. A gas is its own cluster. Those runs are PySCF's, all-electron and scalar-relativistic (X2C), with density fitting and no counterpoise correction. The functionals are in x2c-TZVPPall with added diffuse functions, and the VV10 and rVV10 terms are evaluated on densities that were converged without them. Whatever the cluster leaves out, such as most of a molecule's binding by dispersion, stays the hybrid's. As a test of the cut, the change from r²SCAN+rVV10 to HSE06-D3(BJ) in the barrier differs by 0.00 eV between cluster and slab, or 0% of that value. In six steps of deposition, ωB97M-V's values on a cluster lay a mean 0.07 eV (6%) from its values on the whole slab in our DFT code, mostly binding more, and 0.19 eV (25%) for one adsorption.", "zero_point_terms": "They are harmonic, from the vibrations of 13 atoms at and around the reacting bonds, with all the others held. DFT's are from central differences of 0.03 Å, which soften the turning of an X–H, so that a free H₂'s or HF's reads up to about 200i cm⁻¹. "}, "known_errors": ["Where 17 saddles from the same search were set against experiments, mostly for small molecules on silicon and metals, r²SCAN+rVV10's energy from the gas was off by 0.38 eV on average (70% of their mean size), and too low in 16. Against seven measured activation energies of eliminations from silanes, halodisilanes and germanes in the gas, r²SCAN+rVV10 with zero-point terms was off by 0.18 eV on average (8%), and missed our mark on the changes between like reactions (0.28 eV off, or about 100% of their mean size). On those molecules ωB97M-V (7%) and CCSD(T) (5%) met our marks. The highest step of one atom's removal didn't predict the measured activation energies of eight whole etches of Si and SiO₂, and missed our mark. Three of those, all by halogens or their atoms, had a stage for which no path to a stable product was found, and the other five were off by 0.8 eV on average (about 80%). These checks, and any counts of repeated searches, are from calculations in our DFT code, another code. The quickest 26 of 28 steps that were searched afresh in both codes had the same sort of outcome, though in one a search found only a part of the path. Their r²SCAN+rVV10 barriers and other energies differed by a mean 0.018 eV (under 2%), and by at most 0.05 eV but for two reaction energies (0.13 and 0.28 eV), whose searches probably found different products. The other 2 weren't compared.", "In a random 44 steps with a whole barrier, a harder search from another seed moved that by a mean 0.04 eV (3%), and lowered no highest saddle by over 0.05 eV, but in two it found only a barrier 0.3 or 0.5 eV (5 or 48%) higher. Of eight with a partial or stray path, it lowered one by 1.05 eV (75% of those barriers' mean). Of 11 with no barrier, it gave a saddle in one. ", "Energies are electronic ones, extrapolated to no smearing, with no zero-point, thermal or entropy terms and no spin–orbit coupling. They hold for this slab and coverage, and the slab's size wasn't varied for this case."], "doubts": ["The alloy is one random arrangement, with each layer half Ge and every dimer Si–Ge, whereas Ge gathers at a real face."], "reacting_bonds": {"mechanism_searched": "The reacting Si atom gains OH, and the Ge atom from which it parts gains H.", "site_and_mechanism": "directly", "bonds_to_form": ["Si49–O81", "Ge41–H82"], "bonds_to_break": ["O81–H82", "Si49–Ge41"]}, "outcome": "One saddle was found on the path.", "values": [{"quantity": "barrier", "definition": "The energy of the saddle less that of the path's start.", "eV": {"r²SCAN+rVV10": 1.41, "HSE06-D3(BJ)": 1.48, "rev-vdW-DF2": 1.32, "RPBE": 1.46, "ωB97M-V on a cluster": 1.54}, "agreement": "The slab's 3 methods with dispersion span 0.16 eV, or 11% of r²SCAN+rVV10's value.", "zero_point_term_to_add_eV": {"r²SCAN+rVV10": -0.05}}, {"quantity": "saddle's energy from the gas", "definition": "The energy of the saddle less that of the reactants apart. It's negative where the saddle lies below the gas's level.", "eV": {"r²SCAN+rVV10": 1.15, "HSE06-D3(BJ)": 1.25, "rev-vdW-DF2": 1.1, "RPBE": 1.54, "ωB97M-V on a cluster": 1.29}, "agreement": "The slab's 3 methods with dispersion agree on the sign, and span 0.15 eV, or 13% of r²SCAN+rVV10's value. RPBE, without dispersion, has the same sign as r²SCAN+rVV10.", "zero_point_term_to_add_eV": {"r²SCAN+rVV10": 0.0}}, {"quantity": "reverse barrier", "definition": "The energy of the saddle less that of the path's end.", "eV": {"r²SCAN+rVV10": 1.09, "HSE06-D3(BJ)": 1.06, "rev-vdW-DF2": 0.95, "RPBE": 1.02, "ωB97M-V on a cluster": 1.23}, "agreement": "The slab's 3 methods with dispersion span 0.14 eV, or 13% of r²SCAN+rVV10's value.", "zero_point_term_to_add_eV": {"r²SCAN+rVV10": 0.0}}, {"quantity": "largest rise", "definition": "Each method's own largest rise from one state to a later one, between the reactants and the products, among the states that it calculated. In r²SCAN+rVV10 it's from the path's start to the saddle.", "eV": {"r²SCAN+rVV10": 1.41, "HSE06-D3(BJ)": 1.48, "rev-vdW-DF2": 1.32, "RPBE": 1.54, "ωB97M-V on a cluster": 1.54}, "agreement": "The slab's 3 methods with dispersion span 0.16 eV, or 11% of r²SCAN+rVV10's value.", "zero_point_term_to_add_eV": {"r²SCAN+rVV10": -0.05}}, {"quantity": "adsorption energy", "definition": "The energy of the path's start less that of the reactants apart. It's negative where the gas binds, before it reacts. Only places near the reacting sites were searched.", "eV": {"r²SCAN+rVV10": -0.26, "HSE06-D3(BJ)": -0.24, "rev-vdW-DF2": -0.23, "RPBE": 0.08, "ωB97M-V on a cluster": -0.25}, "agreement": "The slab's 3 methods with dispersion agree on the sign, and span 0.03 eV, or 12% of r²SCAN+rVV10's value. RPBE, without dispersion, has the opposite sign to r²SCAN+rVV10.", "zero_point_term_to_add_eV": {"r²SCAN+rVV10": 0.05}}, {"quantity": "reaction energy", "definition": "The energy of the path's end less that of the reactants apart. It's negative where the step releases energy. The product is the minimum in which this path ends, and may not be the lowest.", "eV": {"r²SCAN+rVV10": 0.06, "HSE06-D3(BJ)": 0.19, "rev-vdW-DF2": 0.14, "RPBE": 0.53, "ωB97M-V on a cluster": 0.05}, "agreement": "The slab's 3 methods with dispersion agree on the sign, and span 0.13 eV. RPBE, without dispersion, has the same sign as r²SCAN+rVV10.", "zero_point_term_to_add_eV": {"r²SCAN+rVV10": 0.0}}, {"quantity": "reaction energy to the lowest product found", "definition": "The same equation's energy, to the lowest product of a separate search over sites and conformers, which a learned potential proposed and DFT relaxed. No path to that product was calculated. This case's series take this value. Its route or site: directly. In it Ge41 is bonded to H82, Ge36, Ge33 and Ge56; Si49 is bonded to H73, O81, Si42 and Ge52; O81 is bonded to H83 and Si49; H82 is bonded to Ge41.", "eV": {"r²SCAN+rVV10": 0.0, "HSE06-D3(BJ)": 0.14, "rev-vdW-DF2": 0.1, "RPBE": 0.49}, "agreement": "The slab's 3 methods with dispersion span 0.14 eV."}], "rate_constants": {"about": "log₁₀ of rates in s⁻¹ over one saddle at one site, by harmonic transition-state theory. Each takes its method's energies, and r²SCAN+rVV10's quantum vibrations of the atoms that the zero-point terms cover, with those under 50 cm⁻¹ raised to that. The spread is that of the methods with dispersion. It isn't the whole error, since tunnelling, other paths, anharmonic motion and the other atoms' entropy are left out. None is given where a barrier is too low for the theory, or from a molecule that the method binds by under 3kT. They haven't been checked against measurements, and aren't rates of growth or etching.", "tables": [{"of": "From the gas over the saddle. It's for a free site and an ideal gas at 1 Torr, and holds while adsorbed molecules mostly desorb again. None is given where they would mostly fill the site.", "rates": [{"celsius": 25, "log10_per_second": {"r²SCAN+rVV10": -16.9, "HSE06-D3(BJ)": -18.5, "rev-vdW-DF2": -16.0, "RPBE": -23.5, "ωB97M-V on a cluster": -19.2}, "spread_in_decades": 3.2}, {"celsius": 250, "log10_per_second": {"r²SCAN+rVV10": -8.7, "HSE06-D3(BJ)": -9.6, "rev-vdW-DF2": -8.2, "RPBE": -12.5, "ωB97M-V on a cluster": -10.0}, "spread_in_decades": 1.8}, {"celsius": 600, "log10_per_second": {"r²SCAN+rVV10": -4.2, "HSE06-D3(BJ)": -4.8, "rev-vdW-DF2": -3.9, "RPBE": -6.5, "ωB97M-V on a cluster": -5.0}, "spread_in_decades": 1.1}]}, {"of": "From the path's start over the saddle. The molecule can desorb instead, so this doesn't rank gases by how readily they react.", "rates": [{"celsius": 25, "log10_per_second": {"r²SCAN+rVV10": -11.7, "HSE06-D3(BJ)": -12.9, "rev-vdW-DF2": -10.3, "RPBE": null, "ωB97M-V on a cluster": -13.9}, "spread_in_decades": 3.6}, {"celsius": 250, "log10_per_second": {"r²SCAN+rVV10": -2.2, "HSE06-D3(BJ)": -2.9, "rev-vdW-DF2": -1.3, "RPBE": null, "ωB97M-V on a cluster": -3.4}, "spread_in_decades": 2.1}]}, {"of": "Backwards from the path's end over the saddle.", "rates": [{"celsius": 25, "log10_per_second": {"r²SCAN+rVV10": -6.0, "HSE06-D3(BJ)": -5.5, "rev-vdW-DF2": -3.6, "RPBE": -4.7, "ωB97M-V on a cluster": -8.4}, "spread_in_decades": 4.8}, {"celsius": 250, "log10_per_second": {"r²SCAN+rVV10": 2.0, "HSE06-D3(BJ)": 2.3, "rev-vdW-DF2": 3.3, "RPBE": 2.7, "ωB97M-V on a cluster": 0.6}, "spread_in_decades": 2.7}, {"celsius": 600, "log10_per_second": {"r²SCAN+rVV10": 6.2, "HSE06-D3(BJ)": 6.3, "rev-vdW-DF2": 7.0, "RPBE": 6.6, "ωB97M-V on a cluster": 5.3}, "spread_in_decades": 1.7}]}]}, "states": {"about": "All of these are r²SCAN+rVV10's, unless a key names another method. An atom's number is its place in the cell, and a bonded neighbour is any atom within about 1.3 times the sum of the covalent radii, which at a saddle can be a mere contact. Energies count from the surface before the step, with any arriving gas far away. An imaginary wavenumber is from DFT's curvature along a direction that the optimiser's model gave, so its size is roughly a lower limit. Stiff vibrations are the harmonic ones above 1300 cm⁻¹, of the atoms around the reacting bonds alone. A slab's gap and edges are those of the whole thin slab at its k-points, surface states and underside included, so they aren't the material's own. Those points omit Γ, so they can overstate even the slab's gap, and serve only to compare states. Where a molecule has no bound empty level, its LUMO is a state of its box. The dipole is the whole cell's, and is positive where its positive end is on top. Bader's charges are left out where their basins were doubtful, and on a slab with covalent bonds between like atoms, where their signs can mislead. Hirshfeld's are on another scale, and are usually several times smaller. ", "in_order": [{"state": "the surface before the step", "is": "a minimum", "lengths_Å": {"Si49–Ge41": 2.4}, "stiff_vibrations_per_cm": [2077, 2083, 2156], "bonded_neighbours_Å": {"Ge41": "Si49 2.40, Ge36 2.43, Ge56 2.45, Ge33 2.45", "Si49": "H73 1.49, Si42 2.36, Ge41 2.40, Ge52 2.45"}, "hirshfeld_charges_e": {"Ge41": -0.01, "Si49": 0.08}, "gap_eV": {"r²SCAN+rVV10": 1.68, "HSE06-D3(BJ)": 2.07}, "band_edges_from_the_vacuum_eV": {"r²SCAN+rVV10": {"highest_filled": -5.06, "lowest_empty": -3.38}, "HSE06-D3(BJ)": {"highest_filled": -5.26, "lowest_empty": -3.19}}, "dipole_e_Å": 0.01}, {"state": "the arriving gas", "is": "a molecule of H₂O", "lengths_Å": {"O81–H82": 0.96}, "stiff_vibrations_per_cm": [1629, 3778, 3882], "bonded_neighbours_Å": {"O81": "H82 0.96, H83 0.96", "H82": "O81 0.96"}, "hirshfeld_charges_e": {"O81": -0.31, "H82": 0.15}, "homo_lumo_gap_eV": {"r²SCAN+rVV10": 7.19, "HSE06-D3(BJ)": 7.95}}, {"state": "the path's start", "is": "a minimum", "energy_eV": -0.26, "lengths_Å": {"Si49–O81": 3.58, "Ge41–H82": 3.89, "O81–H82": 0.97, "Si49–Ge41": 2.39}, "stiff_vibrations_per_cm": [1625, 2075, 2102, 2162, 3729, 3826], "bonded_neighbours_Å": {"Ge41": "Si49 2.39, Ge36 2.44, Ge56 2.44, Ge33 2.45", "Si49": "H73 1.49, Si42 2.36, Ge41 2.39, Ge52 2.45", "O81": "H83 0.96, H82 0.97", "H82": "O81 0.97"}, "hirshfeld_charges_e": {"Ge41": 0.01, "Si49": 0.08, "O81": -0.27, "H82": 0.13}, "gap_eV": {"r²SCAN+rVV10": 1.68, "HSE06-D3(BJ)": 2.07}, "dipole_e_Å": 0.05}, {"state": "the saddle", "is": "a saddle", "energy_eV": 1.15, "lengths_Å": {"Si49–O81": 1.83, "Ge41–H82": 1.98, "O81–H82": 1.08, "Si49–Ge41": 3.12}, "angles_deg": {"H82–O81–Si49": 95, "Ge41–Si49–O81": 68, "O81–H82–Ge41": 148, "Si49–Ge41–H82": 45}, "imaginary_wavenumber_per_cm": 226, "stiff_vibrations_per_cm": [1920, 2056, 2067, 2101, 3640], "bonded_neighbours_Å": {"Ge41": "Ge36 2.44, Ge33 2.44, Ge56 2.45", "Si49": "H73 1.50, O81 1.83, Si42 2.36, Ge52 2.42", "O81": "H83 0.97, H82 1.08, Si49 1.83", "H82": "O81 1.08"}, "hirshfeld_charges_e": {"Ge41": -0.07, "Si49": 0.18, "O81": -0.15, "H82": 0.08}, "gap_eV": {"r²SCAN+rVV10": 1.55, "HSE06-D3(BJ)": 1.93}, "dipole_e_Å": 0.25}, {"state": "the path's end", "is": "a minimum", "energy_eV": 0.06, "lengths_Å": {"Si49–O81": 1.66, "Ge41–H82": 1.54, "O81–H82": 2.24, "Si49–Ge41": 3.59}, "stiff_vibrations_per_cm": [2052, 2059, 2094, 2100, 3821], "bonded_neighbours_Å": {"Ge41": "H82 1.54, Ge36 2.41, Ge33 2.41, Ge56 2.42", "Si49": "H73 1.50, O81 1.66, Si42 2.41, Ge52 2.43", "O81": "H83 0.96, Si49 1.66", "H82": "Ge41 1.54"}, "hirshfeld_charges_e": {"Ge41": 0.05, "Si49": 0.23, "O81": -0.29, "H82": -0.08}, "gap_eV": {"r²SCAN+rVV10": 1.77, "HSE06-D3(BJ)": 2.18}, "dipole_e_Å": 0.16}]}, "structures": {"about": "Positions in Å of the reacting groups and the atoms that hold them, with the vacuum along +z. The minima and saddles are r²SCAN+rVV10's. The slab is periodic in its plane, so two bonded atoms may be printed a cell apart.", "the path's start": "Ge33 2.73 5.48 12.64; Ge36 5.53 2.79 12.38; Ge41 4.22 4.07 13.99; Si42 6.99 6.83 13.85; Si49 6.07 5.08 15.13; Ge52 7.78 3.32 15.17; Ge56 3.26 2.17 15.18; H73 5.76 5.50 16.53; O81 2.83 5.44 16.63; H82 1.88 5.47 16.77; H83 3.12 6.34 16.82", "the saddle": "Ge33 2.72 5.43 12.60; Ge36 5.52 2.85 12.43; Ge41 4.24 4.17 14.03; Si42 7.05 6.86 13.89; Si49 6.71 5.26 15.60; Ge52 7.91 3.19 15.22; Ge56 3.23 2.20 15.10; H73 7.50 5.80 16.76; O81 5.18 5.34 16.59; H82 4.51 5.09 15.77; H83 5.00 6.20 17.01", "the path's end": "Ge33 2.65 5.50 12.54; Ge36 5.55 2.78 12.35; Ge41 4.08 4.03 13.80; Si42 7.04 6.83 14.00; Si49 6.77 5.29 15.83; Ge52 7.91 3.22 15.25; Ge56 3.25 2.20 15.16; H73 7.77 5.81 16.82; O81 5.37 5.19 16.73; H82 5.01 5.02 14.53; H83 5.51 5.43 17.66"}, "run_times": ["search for the step's paths with the learned potential PET-MAD and D3(BJ) (83 atoms): 1,640 s on 16 vCPUs (AMD EPYC).", "starts for a second search with the learned potential PET-MAD and D3(BJ) (83 atoms): 306 s on 8 vCPUs (AMD EPYC).", "searches for saddles and their ends with a learned potential, and not DFT (83 atoms): 49 s on one shared H100.", "single points on a second search's paths with the learned potential PET-MAD and D3(BJ) (83 atoms): 27 s on 4 vCPUs (Intel Xeon).", "search for the lowest product with the learned potential PET-MAD and D3(BJ) (83 atoms): 343 s on 16 vCPUs (AMD EPYC).", "first guesses at the step's saddles with the learned potential PET-MAD and D3(BJ) (83 atoms): 380 s on 16 vCPUs (AMD EPYC).", "relaxations with a learned potential, and not DFT (83 atoms): 45 s on one shared H100.", "checks of the proposed structures with the learned potential PET-MAD and D3(BJ) (83 atoms): 13 s on 8 vCPUs (Intel Xeon).", "single points of a molecule or a capped cluster in HSE06-D3(BJ), ωB97M-V, r²SCAN+rVV10, in a triple-zeta basis, in PySCF, 4 runs (25 to 28 atoms): 330 to 413 s each on 16 vCPUs (AMD EPYC).", "single points of a molecule or a capped cluster in HSE06-D3(BJ), ωB97M-V, r²SCAN+rVV10, in a triple-zeta basis, in PySCF (3 atoms): 12 s on 8 vCPUs (AMD EPYC)."]}